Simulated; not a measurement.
{"formula": "PdSe2", "space_group": "Pa-3", "property": "orbital make-up of the electronic states", "method": {"name": "r²SCAN, with Löwdin's projections of the states", "program": "our DFT code", "known_error": "In our tests on 61 crystals, our DFT code and VASP agreed within 0.05 eV on a centre and 1 point on a share nine times in ten, but another choice of orbitals often changes a share by 10 to 60% of itself, and typically moves a centre by 0.1 eV, or by 0.3 for an early metal's d and 0.7 for a metal's p."}, "notes": ["Our DFT code projects the states on free atoms' orbitals, made orthogonal by Löwdin's method, and our own script averages over energy, so counts and shares are approximate.", "A shell's centre is the mean energy of the middle 80% of its filled states, over all its element's atoms, and its marks are the means around their 10% and 90% points. Its count includes its share of the bonds, so a formally empty shell has one too.", "Energies are from the Fermi level, and states are counted down to −12 eV, or −17 for Se 4p. A shell may have gaps between its marks, so its centre is a mean and needn't be a level. Weight in a distant band can pull a mark far out, and the centre too.", "Densities of states are of both spins, and are converged to about 5%, except beside narrow peaks and in dips. Those at the Fermi level are averaged over about 0.1 eV, so beside a steep edge they take in its tail.", "The rest of the states lies in shells that aren't named, such as most elements' outer s, or in no orbital, as between the atoms. Most metals' empty p shells aren't projected on, so their neighbours' counts and shares take in part of that weight.", "These states are calculated without spin–orbit coupling, which would split Se 4p."], "caution": "The crystal's structure or ground state is in some doubt; see the notes after the results.", "structure": {"cell": {"a": 6.237}, "sites": [["Pd", "4a", 0, 0, 0], ["Se", "8c", 0.3893, 0.3893, 0.3893]], "relaxed_in": "r²SCAN", "starting_structure": "a calculated one from the Materials Cloud three-dimensional crystals database, as copied in the data set Massive Atomic Diversity"}, "values": {"filled_shells": {"Pd 4d": {"electrons_per_atom": 9.0, "centre_eV": -3.39, "lower_mark_eV": -5.4, "upper_mark_eV": -1.6}, "Se 4p": {"electrons_per_atom": 4.2, "centre_eV": -4.5, "lower_mark_eV": -6.9, "upper_mark_eV": -1.4}}, "states_at_the_fermi_level_per_eV_per_atom": 0.6, "mean_states_per_eV_per_atom_in_ranges_from_the_fermi_level": {"−1.5 to 0 eV": 0.44, "−0.3 to 0 eV": 0.42, "0 to 0.3 eV": 0.64, "0 to 1.5 eV": 0.52}, "shares_at_the_fermi_level_percent": {"Se 4p": 56, "Pd 4d": 37, "the rest": 7}, "states_at_the_fermi_level_per_eV_per_atom_of_its_element": {"Pd 4d": 0.67, "Se 4p": 0.5}}, "ground_state": {"method": "r²SCAN", "program": "our DFT code", "energy_above_hull_meV_per_atom": 43, "magnetic_order": "none"}, "notes_on_the_results": {"notes": ["Within 1.5 eV of the Fermi level the density of states, per eV and atom and averaged over about 0.1 eV, is highest (0.77) at the upper end of that range. Within 1.5 eV of the Fermi level it is lowest (0.016) at the lower end of that range.", "The remaining notes are on the crystal's structure and ground state.", "The crystal lies 43 meV per atom above another structure of this formula, a measured one (COD 1539273) in space group Pbca."]}, "run_times": {"this_property": ["Our DFT code, r²SCAN single point with density of states (12 atoms, 6×6×6 k-mesh, 11×11×11 k-mesh for the density of states): 11 s on 16 vCPUs (AMD EPYC)."]}}